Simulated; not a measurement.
{"film": "amorphous In–Ga–Zn oxide (In:Ga:Zn = 2:3:1)", "defect": "one added H", "method": "Plane-wave PAW DFT in VASP 6.6.1, with the potentials In_d, Ga_d_GW, Zn, O and H, at 450 eV, in a periodic amorphous cell of about 72 metal atoms, made self-consistent at the one k-point (¼, ¼, ¼). Each run begins with a rough one in PBEsol, which in a charged cell gives a BRMIX warning, as it starts from neutral atoms. Every run is a single point at a structure that r²SCAN relaxed in our DFT code, in a cell that a learned potential had quenched. A defect's structure is a minimum from a search about one site. It needn't be the lowest there, nor its charge the stable one. The cell has one defect for about 100 O, and a uniform background cancels any charge. Its O are matched to the perfect film's by the least movement, which also names any vacant site, and a distance from the defect is from the nearest of that site and its H. r²SCAN and LAK are meta-GGAs, and HSE06 is a screened hybrid. A quadrupole coupling, as NMR sees it, is C_Q = eQV_zz/h, where V_zz is the largest principal value in size of the electric field gradient at the nucleus, with the atoms at rest and no spin. η is that tensor's asymmetry, from 0 to 1, and near 1 the sign of C_Q means little. Q is 2.85783 for ²H, −25.58 for ¹⁷O, 772 for ¹¹⁵In, 107 for ⁷¹Ga and 122 for ⁶⁷Zn, in mb (Pyykkö, Mol. Phys. 116, 1328, 2018), the last good to 8%. The cores are frozen, so their polarisation is left out. The atoms described are any H, any hydroxyl's O, the nearest metal to any H on metal and, where electrons are trapped, the nearby metal or pair of metals whose spheres gain most s electrons in r²SCAN. Beside an H, those must also match the metals that hold the electrons in our DFT code. If that leaves no O or no metal, the most changed one is added, which is that within 4 Å whose 1s level the defect moves most, up or down. In, Ga and Zn count as bonded to O within 2.65, 2.35 and 2.5 Å, and to H within 2.45, 2.2 and 2.25, and H to O within 1.3.", "film's_making": "The film is modelled by 8 cubic, periodic and stoichiometric cells of 174 atoms, with no surface and no hydrogen of their own. A learned potential cooled each from a melt, at 10 K/ps from 1,900 to 700 K, at no pressure. r²SCAN relaxed the cells to zero pressure, though a cube keeps a shear stress of about 1 GPa, and aged them: it put a vacancy (neutral, and +2) or a proton at each O, or a hydride beside each metal atom, relaxed, undid that and relaxed again, and kept any form that was over 0.04 eV lower with no O–O or metal–metal bond. A wider search can still find lower ones. A sputtered or ALD film isn't made so, and its structure may differ.", "known_errors": "Against PySCF's r²SCAN with all electrons in 11 small molecules, the gradients at In, Ga and Zn were on average 10 to 12% too small with the usual potentials, and 2 to 4% with semicore ones, which free the next s and p shells. With either they were about 4% too small at O, and 3% too large at H. In four cells of amorphous InGaZnO₄, semicore potentials raised In's by 10%, Ga's by 9% and Zn's by 4%. No value here is corrected for that. In five defects' cells with the usual potentials, a cutoff of 600 eV or four k-points moved an element's in r²SCAN by under 1% on average. No larger cell was tried, and no second code has repeated a film.", "lab_check": "Against seven measured couplings of Zn, Ga and O in crystalline oxides and hydroxides, r²SCAN's median miss was 20%, which misses our bar of 15%, LAK's 20% and HSE06's 18%. r²SCAN's were 20 to 26% too small at three Ga, 43% at the one Zn, and up to 17% too large at three O. With semicore potentials, which we tried afterwards, its median miss was 18%. We found none at In or H, or in a film.", "series": "Quadrupole couplings: added H atoms in amorphous In–Ga–Zn oxide (In:Ga:Zn = 2:3:1)", "cell": {"name": "cell 1, site 162", "atoms_with_no_defect": "In24 Ga36 Zn12 O102", "side_Å": 13.03, "film's_density_g/cm³": 5.81}, "charge": "+1", "hydrogen_is": "a hydroxyl", "atoms_within_4_Å_of_the_defect_or_described_below,_by_their_numbers_in_this_cell,_xyz_in_Å": "H 174: 0.00 0.00 0.00; O 116: 0.26 -0.38 0.87; O 128: -1.07 0.83 -1.27; Ga 38: -1.13 2.29 -0.06; O 162: 1.68 0.95 -1.68; In 19: -1.27 -1.97 1.21; Ga 43: 0.12 0.64 -2.64; In 21: 2.12 -1.43 1.16; O 147: -1.43 1.81 1.69; O 126: 0.70 2.75 0.43; In 22: 0.21 0.99 2.83; Ga 37: 2.24 2.01 -0.31; O 110: 0.57 -1.14 -2.83; O 153: -2.92 -1.06 0.18; O 131: -1.02 -2.90 -0.98; O 132: 3.30 0.62 0.52; O 107: -1.87 -0.76 2.77; In 13: -3.07 0.00 -1.61; O 101: 0.49 -3.19 1.28; O 165: 2.75 -2.17 -0.61; In 6: -3.13 0.51 1.64; O 75: 2.07 -0.27 2.90; In 15: 2.65 -0.88 -2.25; Ga 45: -0.79 -2.37 -2.73; O 171: -3.46 1.76 -0.27", "nuclei": [{"nucleus": "²H of atom 174", "is": "a hydroxyl's H", "neighbours_(and_how_many_O_each_metal_has)": "nearest O at 0.981 and 1.86 Å; its O has In at 2.15 Å (6 O), In at 2.24 Å (6 O), In at 2.39 Å (5 O)", "C_Q_MHz": {"r²SCAN": 0.244, "LAK": 0.243, "HSE06": 0.245}, "η": {"r²SCAN": 0.03, "LAK": 0.03, "HSE06": 0.03}}, {"nucleus": "¹⁷O of atom 116", "is": "a hydroxyl's O", "neighbours_(and_how_many_O_each_metal_has)": "In at 2.15 Å (6 O), In at 2.24 Å (6 O), In at 2.39 Å (5 O); H at 0.981 Å", "from_the_defect_Å": 0.98, "in_the_perfect_film": "In at 2.08 Å (6 O), In at 2.13 Å (5 O), In at 2.14 Å (6 O)", "moved_from_there_Å": 0.21, "in_the_perfect_film_in_r²SCAN": {"C_Q_MHz": 3.23, "η": 0.56}, "C_Q_MHz": {"r²SCAN": -5.37, "LAK": -5.64, "HSE06": -5.39}, "η": {"r²SCAN": 0.05, "LAK": 0.04, "HSE06": 0.05}}, {"nucleus": "¹¹⁵In of atom 22", "is": "the most changed metal within 4 Å", "neighbours": "O at 2.04, 2.16, 2.24, 2.28 and 2.39 Å; nearest metal Zn at 3.24 Å", "from_the_defect_Å": 3.01, "in_the_perfect_film": "O at 2.05, 2.13, 2.24, 2.27 and 2.36 Å; nearest metal Zn at 3.25 Å", "moved_from_there_Å": 0.09, "in_the_perfect_film_in_r²SCAN": {"C_Q_MHz": -258, "η": 0.72}, "C_Q_MHz": {"r²SCAN": 267, "LAK": 262, "HSE06": 281}, "η": {"r²SCAN": 0.13, "LAK": 0.13, "HSE06": 0.12}}], "other_atoms_within_4_Å": {"columns": "the atom (and its neighbours), its distance from the defect in Å, C_Q in MHz in the perfect film in r²SCAN, the same here in r²SCAN, LAK and HSE06, and η here in r²SCAN", "rows": ["O 128 (InGa2) 1.86 5.62 -4.12 -3.97 4.29 1.00", "Ga 38 (4 O) 2.55 -24.1 -24.8 -25.0 -25.6 0.59", "O 162 (InGa2) 2.55 3.70 4.44 4.16 4.62 0.70", "In 19 (6 O) 2.64 204 191 187 201 0.65", "Ga 43 (4 O) 2.72 18.4 15.8 15.8 16.3 0.75", "In 21 (6 O) 2.81 336 345 343 360 0.78", "O 147 (In2Ga) 2.86 4.51 4.70 4.40 4.88 0.69", "O 126 (Ga3) 2.87 5.08 4.74 4.43 4.95 0.73", "Ga 37 (4 O) 3.03 7.6 12.4 12.4 12.7 0.23", "O 110 (InGa2) 3.11 4.93 5.04 4.61 5.29 0.07", "O 153 (In3Zn) 3.11 3.15 3.60 3.31 3.83 0.25", "O 131 (InGa2Zn) 3.23 4.16 4.16 3.89 4.35 0.57", "O 132 (InGa2Zn) 3.40 3.30 3.27 3.21 3.36 0.65", "O 107 (In2Ga) 3.43 5.68 5.00 4.75 5.17 0.18", "In 13 (6 O) 3.46 -237 -209 -209 -219 0.95", "O 101 (In2GaZn) 3.47 -2.79 -2.69 -2.65 -2.68 0.89", "O 165 (In2Ga) 3.56 5.38 5.29 4.82 5.59 0.56", "In 6 (5 O) 3.57 -188 -200 -198 -212 0.41", "O 75 (In3Zn) 3.57 -1.97 -2.18 -2.11 -2.32 0.82", "In 15 (6 O) 3.58 217 210 208 220 0.33", "Ga 45 (4 O) 3.71 13.1 10.7 10.7 11.1 0.69", "O 171 (In3Zn) 3.89 2.46 1.91 1.84 1.96 0.35"]}, "run_times": ["r²SCAN ground state, with core levels and field gradients, in VASP, 2 runs (174 to 175 atoms): 530 to 799 s each on 16 vCPUs (AMD EPYC, Intel Xeon).", "LAK ground state, with core levels and field gradients, in VASP (175 atoms): 879 s on 16 vCPUs (Intel Xeon).", "HSE06 ground state, with core levels and field gradients, in VASP (175 atoms): 4,066 s on 16 vCPUs (AMD EPYC)."]}